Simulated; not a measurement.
{"formula": "Rb2PtTe2", "space_group": "Immm", "property": "electronic permittivity and Born charges", "method": {"name": "HSE06 perturbation theory, with the ions held, on the structure from r²SCAN+rVV10", "program": "dft", "known_error": "In our tests of HSE06 on 19 crystals without moments, the electronic permittivity was typically 2% from the measured one, and at worst 35% too low."}, "notes": ["Those differ slightly, which adds to the error of any difference between the runs, and can by itself fail a check.", "The indices and the reflectance, at normal incidence, hold well below the gap and above the vibrations, and the polarisability is by Clausius and Mossotti's relation. A single permittivity is a mean over directions, and the single index and the reflectance follow from the mean electronic permittivity. The principal indices are listed lowest first, and the birefringence is their spread.", "Tensors have x along a and y in the plane of a and b, and a Born tensor is that of the atom at its site's listed position, with a row for each direction of the field.", "The structure's stability wasn't tested in HSE06.", "The values leave out spin–orbit coupling.", "The remaining notes are on the crystal's structure and ground state.", "Without spin–orbit coupling, a narrow gap in r²SCAN+rVV10 of a compound of Sb, Te, Hg or Tl can be too wide as well as too narrow."], "caution": "Some of these results are doubtful; see the notes after them.", "structure": {"cell": {"a": 3.998, "b": 8.076, "c": 10.631}, "sites": [["Rb", "4i", 0, 0, 0.2976], ["Pt", "2b", 0, 0.5, 0.5], ["Te", "4g", 0, 0.216, 0]], "relaxed_in": "r²SCAN+rVV10", "starting_structure": "a calculated one from the Materials Project"}, "values": {"electronic_permittivity": 5.96, "refractive_index": 2.44, "principal_refractive_indices": [1.94, 2.33, 2.945], "birefringence": 1.006, "reflectance_below_the_gap": 0.175, "electronic_polarisability_Å3_per_formula_unit": 25.5, "electronic_permittivity_tensor": [[8.67, 0, 0], [0, 5.43, 0], [0, 0, 3.76]], "born_charges_e": [{"site": "Rb", "mean": 1.24, "tensor": [[1.06, 0, 0], [0, 1.24, 0], [0, 0, 1.42]]}, {"site": "Pt", "mean": 0.09, "tensor": [[1.52, 0, 0], [0, -0.16, 0], [0, 0, -1.1]]}, {"site": "Te", "mean": -1.28, "tensor": [[-1.82, 0, 0], [0, -1.16, 0], [0, 0, -0.87]]}]}, "ground_state": {"method": "r²SCAN+rVV10", "program": "dft", "energy_above_hull_meV_per_atom": 0, "magnetic_order": "none"}, "notes_on_the_results": {"notes": ["The field's first k-mesh was too coarse, so HSE06's response is from a finer one.", "Where the gap without exact exchange is narrow or closed, as it is here, HSE06's electronic permittivity can be far off."]}, "run_times": {"this_property": ["HSE06 single point (5 atoms, 45 k-points): 9 s on 16 vCPUs (AMD EPYC).", "HSE06 DFPT permittivity and Born charges with their ground state (5 atoms, 45 k-points): 11 min on 16 vCPUs (AMD EPYC).", "r²SCAN DFPT permittivity and Born charges with their ground state (5 atoms, 45 k-points): 93 s on 4 vCPUs (AMD EPYC).", "r²SCAN DFPT permittivity and Born charges with their ground state (5 atoms, 96 k-points, further k-points of its own for the field's response): 53 s on 4 vCPUs (Intel Xeon 6975P-C).", "HSE06 DFPT permittivity and Born charges with their ground state (5 atoms, 135 k-points, further k-points of its own for the field's response): 77 s on 32 vCPUs (AMD EPYC).", "Together these used 3.8 vCPU-hours."]}}